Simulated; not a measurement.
{"formula": "KU2Se6", "space_group": "Immm", "property": "plasma frequency and Fermi velocity", "method": {"name": "r²SCAN+rVV10", "program": "The DFT code and BoltzTraP2 26.3.1", "known_error": "In our tests on 28 metals, its plasma frequencies missed the measured ones by 13% in the median and were mostly too high, most of all in the magnets Fe and FeSn, at 1.7 and 2.6 times the measured."}, "notes": ["BoltzTraP2 interpolated the bands from 410 irreducible k-points. The sums over the Fermi surface are at 300 K, without spin–orbit coupling. The plasma frequency is Drude's, unscreened. All electrons are taken to have one mean free path λ, which isn't calculated. Correlations that make electrons heavier are left out.", "In reality an actinide's 5f bands are much changed by spin–orbit coupling and by correlation, which are left out, so these figures are only a rough guide wherever those bands reach the Fermi level.", "These are the figures of the magnetic order that is given, and can change much with that order.", "The remaining notes are on the crystal's structure and ground state.", "A partly filled 5f shell has several states in r²SCAN, and a calculation can end in one that is up to 0.1 eV per atom above the lowest, with another gap and another ranking of the magnetic orders.", "The ground state's moments on uranium are the spins alone, without the orbital moments that spin–orbit coupling brings. The real moments on uranium, and their order, may be quite different, or they may vanish.", "r²SCAN puts the filled 5f levels of uranium too high and the empty ones too low, which can close a gap, and then makes its magnetic order unreliable.", "r²SCAN+rVV10 can give a metal moments that are too large, or that the real one lacks, and can choose the wrong order."], "caution": "Some of these results are doubtful; see the notes after them.", "structure": {"cell": {"a": 4.084, "b": 5.503, "c": 21.711}, "sites": [["K", "2a", 0, 0, 0], ["U", "4j", 0.5, 0, 0.3218], ["Se", "4i", 0, 0, 0.228], ["Se", "8l", 0, 0.2447, 0.3967]], "relaxed_in": "r²SCAN+rVV10", "starting_structure": "a measured one from the Crystallography Open Database"}, "values": {"plasma_frequency_eV": 3.61, "rms_fermi_velocity_1e5_m_per_s": 11.0, "resistivity_times_mean_free_path_1e-16_ohm_m2": 42.9, "lowest_plasma_frequency_eV": 0.15, "highest_plasma_frequency_eV": 6.26, "resistivity_times_mean_free_path_along_best_axis_1e-16_ohm_m2": 14.3, "resistivity_times_mean_free_path_along_worst_axis_1e-16_ohm_m2": null, "spin_polarisation_of_current_percent": -23}, "ground_state": {"method": "r²SCAN+rVV10", "program": "dft", "energy_above_hull_meV_per_atom": 0, "magnetic_order": "ferromagnetic", "kind_of_order_is_decided_in_this_method": false}, "notes_on_the_results": {"notes": ["The plasma frequency is 6.26 eV along b, 0.23 along a and 0.15 along c, with a root mean square of 3.61.", "The resistivity times λ is 14.3 × 10⁻¹⁶ Ω m² along b, 7500 along a and 24000 along c, with a harmonic mean of 42.9. A product of over 999 isn't given as a value, since it is only rough, and the k-mesh's noise can make it far too low.", "The mean plasma frequency is 2.25 eV for the majority spin and 2.83 eV for the minority spin, which add in squares. In these sums the two spins have 0.07 and 0.04 states per eV and atom, with root-mean-square velocities of 8.67 and 14.0 × 10⁵ m/s. With one relaxation time, the current's spin polarisation is 23%, in favour of the minority spin.", "A plasma frequency under 0.2 eV may be mostly the k-mesh's noise.", "Its free electrons move almost only along one direction. Such a metal often opens a gap by a Peierls distortion, which needs a larger cell or less symmetry than the relaxation allows.", "The remaining notes are on the crystal's structure and ground state.", "The magnetic order is undecided, since the lowest states are too close to rank with confidence.", "Spin–orbit coupling takes the ground state's density of states at the Fermi level from 0.12 to 0.16 per eV per atom."]}, "run_times": {"this_property": ["r²SCAN+rVV10 single point with band energies, 5 runs (9 atoms, 392 k-points, spin-polarised): from 50 s (bands at 176 k-points) to 84 s (bands at 320 k-points) on 16 vCPUs (AMD EPYC), summing to 5.9 min.", "BoltzTraP2, band interpolation and Boltzmann transport, 3 runs (9 atoms): from 7 s (9 bands, 176 irreducible k-points) to 10 s (10 bands, 410 irreducible k-points) on 4 vCPUs (AMD EPYC), summing to 25 s.", "Together these used 96 vCPU-minutes."]}}